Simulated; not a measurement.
{"formula": "Ca2YAgS4", "space_group": "P2/m", "property": "large polarons", "method": {"name": "r²SCAN, by Fröhlich's model and Feynman's solution of it, from the band masses, the Born charges and the vibrations at Γ", "program": "dft", "known_error": "In our tests on six simple semiconductors and halides, the electrons' coupling lay within 20% of the value that follows from measurements in five (listed by Devreese, arXiv:cond-mat/0004497) and was half of it in CuCl (whose measured phonon we took from memory), and holes, edges of d or f bands and compounds of Pb, Bi or Po weren't tested."}, "notes": ["Masses are in electron masses, at the polar phonons' energy from each band edge, and α is the Fröhlich coupling. The model leaves out short-range forces, which can trap a carrier whatever its α.", "Here k is in the reciprocal vectors of the cell that is given.", "The remaining notes are on the crystal's structure and ground state.", "r²SCAN puts Cu's and Ag's filled d levels too high, so such a compound's gap is typically 0.6 to 1.1 eV too narrow, and can close."], "caution": "Some of these results are doubtful; see the notes after them.", "structure": {"cell": {"a": 6.87, "b": 4.003, "c": 6.863, "beta": 109.38}, "sites": [["Ag", "1a", 0, 0, 0], ["Ca", "1e", 0.5, 0.5, 0], ["Ca", "1g", 0.5, 0, 0.5], ["Y", "1f", 0, 0.5, 0.5], ["S", "2m", 0.2446, 0, 0.7402], ["S", "2n", 0.2463, 0.5, 0.2568]], "relaxed_in": "r²SCAN", "starting_structure": "a calculated one from the Alexandria database"}, "values": {"electron_frohlich_coupling": null, "electron_polaron_binding_meV": null, "electron_polaron_mass_m_e": null, "hole_frohlich_coupling": null, "hole_polaron_binding_meV": null, "hole_polaron_mass_m_e": null, "mean_longitudinal_polar_phonon_meV": null}, "ground_state": {"method": "r²SCAN", "program": "dft", "energy_above_hull_meV_per_atom": 47, "magnetic_order": "none"}, "notes_on_the_results": {"notes": ["A polar vibration is so soft that the coupling depends on small errors in the forces. The lowest polar one lies at 21 cm⁻¹, and its kinetic energy is 72% Ag and 12% Y. Adding (2.5 meV)² to the square of each vibration's energy changes the coupling by more than our limit of 8%.", "ε∞ is 5.59 and ε₀ is 19.0, and 1/ε∞ − 1/ε₀, as a mean over directions, is 0.126. The longitudinal polar modes that screen most lie between 6 and 42 meV. One mean stands for them only roughly. Of all this, only ε∞ counts as a value.", "Electrons, at Γ: the conductivity mass is 0.51, and α uses ⟨√m⟩² = 0.66. Summed over the polar modes, α is 2.33, and with a mean phonon of 29 meV the length √(ħ/2mω) is 14.1 Å. The polaron is bound by 70.3 meV, and its mass is 1.0. With the band's anisotropy, the coupling is taken to add to the polaron's mass as α = 3.14 would in a round band. By direction and band, the masses run from about 0.33 to 5.7 or more, so one mass stands for them only roughly. None of these numbers for the electrons counts as a value, since they rest on that soft vibration.", "Holes, at the zone-boundary point k = (0, 0, 0.5): the conductivity mass is 0.72, and α uses ⟨√m⟩² = 0.89. Summed over the polar modes, α is 2.71, and with a mean phonon of 29 meV the length √(ħ/2mω) is 12.1 Å. The polaron is bound by 82.4 meV, and its mass is 1.7. With the band's anisotropy, the coupling is taken to add to the polaron's mass as α = 3.77 would in a round band. By direction and band, the masses run from about 0.35 to 4.6 or more, so one mass stands for them only roughly. Another valley at a point near k = (0, 0.31, 0), 0.11 eV further from the gap, is left out. None of these numbers for the holes counts as a value, since they rest on that soft vibration.", "With so narrow a calculated gap, ε∞ and a light band's mass can be far off, and the polarons' values with them."]}, "run_times": {"this_property": ["r²SCAN DFPT Γ-point phonons, permittivity and Born charges with their ground state (8 atoms, 80 k-points, further k-points of its own for the field's response): 30 s on 16 vCPUs (Intel Xeon).", "r²SCAN DFPT Γ-point phonons with their ground state (8 atoms, 336 k-points): 53 s on 16 vCPUs (AMD EPYC).", "r²SCAN single point with band energies, 7 runs (8 atoms, 54 k-points): from 5 s (bands at 10 k-points) to 11 s (bands at 105 k-points) on 4 vCPUs, summing to 47 s.", "Together these used 25 vCPU-minutes."]}}